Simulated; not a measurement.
{"formula": "La2Zn6Ge3", "space_group": "P-62m", "property": "dilute substitutional solute", "of": {"solute": "P"}, "method": {"name": "r²SCAN supercell, relaxed in a fixed cell and corrected for its strain", "program": "dft", "known_error": "In pure non-magnetic metals, plain r²SCAN missed 22 measured heats of solution by 0.13 eV on average and up to 0.5, 32 changes of volume by 0.6 Å³ and up to 3.8, with transition metals' the worst, and 18 bindings with a vacancy by 0.07 eV and up to 0.2, and all three heats at saturation were 0.3 to 0.7 eV too high; no compound was checked."}, "notes": ["One atom of P took the place of one of Ge or Zn or La in a supercell of 66 atoms that repeats every 11.3 Å, and the atoms were relaxed in the fixed cell. Each of four unlike sites was calculated.", "An element's sites are numbered in the order in which the structure lists them."], "structure": {"cell": {"a": 7.673, "c": 4.136}, "sites": [["La", "2c", "1/3", "2/3", 0], ["Zn", "3f", 0.1873, 0, 0], ["Zn", "3g", 0.7111, 0, 0.5], ["Ge", "3g", 0.377, 0, 0.5]], "relaxed_in": "r²SCAN", "starting_structure": "a measured one from the Crystallography Open Database"}, "values": {"replaces": "Ge", "heat_of_solution_from_its_element_eV": -0.57, "chemical_potential_of_the_replaced_atom_for_that_heat_from_its_element_eV": -0.32, "heat_of_solution_at_saturation_eV": 0.77, "change_of_volume_Å3_per_solute_atom": -3.4}, "ground_state": {"method": "r²SCAN", "program": "dft", "energy_above_hull_meV_per_atom": 0, "magnetic_order": "none"}, "notes_on_the_results": {"notes": ["Its heat of solution on Ge is −0.57 eV, counted from black P (space group Cmce; measured enthalpies usually start from red P or else from white P, which lies higher), so dissolving it gives off heat. That is for the growth of the host that favours the solute most, with a chemical potential, counted from the element at 0 K, of −0.32 eV for Ge, in equilibrium with solid LaZn₃Ge from Alexandria. The heat would be 0.92 eV on Zn2, 1.01 eV on Zn1 and 1.72 eV on La, in the growth that favours each. So those differences needn't be site preferences. The P prefers the site of Ge to that of Zn2 by 1.53 eV where the host is grown poorest in Ge, the site of Ge to that of Zn2 by 1.22 eV where it is poorest in Zn, and the site of Ge to that of Zn2 by 1.26 eV where it is poorest in La. At saturation the heat on Ge is 0.77 eV, with chemical potentials, counted from the elements at 0 K, of −1.02 eV for P and 0.00 eV for Ge, in equilibrium with elemental Ge, solid LaZn₁₃ from the Materials Project and solid LaP from the Materials Project. The higher the heat at saturation, the less dissolves.", "With the P on Ge, relaxing moves the nearest atoms: 5 Zn by between 0.06 Å inwards and 0.04 Å outwards. The P ends 0.09 Å off the site, and as nearest neighbours has 5 Zn at 2.51 to 2.72 Å. By the cell's stress and the host's bulk modulus, each atom of P would shrink the crystal by 3.4 Å³, or 18% of a mean atom's volume. This state has no moments, and no run started with one on the solute.", "On Zn2 the P would change the volume by +12.4 Å³, ends 0.84 Å off the site, and has 1 Ge at 2.24 Å. On Zn1 it would change the volume by +9.4 Å³, ends 1.22 Å off the site, and has 4 Zn at 2.33 to 2.54 Å. On La it would change the volume by +1.7 Å³, ends 1.21 Å off the site, and has 3 Ge at 2.46 Å.", "No site between the atoms was calculated. Each cell was relaxed again after the P had been pushed 0.3 Å off its place, so that no symmetry could hold it. That lowered the cell's energy by 0.31 eV for the lone P on Zn1, and the results above are for that form. A lower form may still have been missed. Zero-point motion and the entropy of vibrations are left out."]}, "run_times": {"this_property": ["Choice of a supercell: 2 s on 16 vCPUs (AMD EPYC).", "r²SCAN single point, 3 runs (11 atoms, 750 k-points): 47 to 55 s each on 4 vCPUs, summing to 2.5 min.", "r²SCAN single point, 5 runs (66 atoms, 5×5×5 k-mesh): 2.1 to 5.3 min each on 16 vCPUs (AMD EPYC), summing to 18 min.", "r²SCAN relaxation in a fixed cell, 13 runs (66 atoms, 3×3×3 k-mesh): from 78 s (4 steps) to 5.5 min (13 steps) on 16 vCPUs (AMD EPYC), summing to 32 min.", "Together these used 13 vCPU-hours.", "Its runs, timed or not, include those on the perfect crystal, but not any shared ones behind its elements' energies and its competing phases."]}}